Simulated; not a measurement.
{"formula": "Am2O2(SO4)", "space_group": "C2/c", "property": "orbital make-up of the electronic states", "method": {"name": "r²SCAN, with Löwdin's projections of the states", "program": "our DFT code", "known_error": "In our tests on 61 crystals, our DFT code and VASP agreed within 0.05 eV on a centre and 1 point on a share nine times in ten, but another choice of orbitals often changes a share by 10 to 60% of itself, and typically moves a centre by 0.1 eV, or by 0.3 for an early metal's d and 0.7 for a metal's p."}, "notes": ["Our DFT code projects the states on free atoms' orbitals, made orthogonal by Löwdin's method, and our own script averages over energy, so counts and shares are approximate.", "A shell's centre is the mean energy of the middle 80% of its filled states, over all its element's atoms, and its marks are the means around their 10% and 90% points. Its count includes its share of the bonds, so a formally empty shell has one too.", "What a shell has below the lowest energy that is counted, as in the 2s bands of N, O and F, is left out, so its count can be short.", "Energies are from the Fermi level, and states are counted down to −12 eV. A shell may have gaps between its marks, so its centre is a mean and needn't be a level. Weight in a distant band can pull a mark far out, and the centre too.", "In reality the 5f states of Am are much changed by spin–orbit coupling and by correlation, which are left out, so their figures are only a rough guide.", "Densities of states are of both spins, and are converged to about 5%, except beside narrow peaks and in dips. Those at the Fermi level are averaged over about 0.1 eV, so beside a steep edge they take in its tail.", "The rest of the states lies in shells that aren't named, such as most elements' outer s, or in no orbital, as between the atoms. Most metals' empty p shells aren't projected on, so their neighbours' counts and shares take in part of that weight.", "The d shell of Am is wide enough to take in part of the neighbours' states, so its weight in the filled states and at the Fermi level can be too high.", "The remaining notes are on the crystal's structure and ground state.", "Rough estimates, from structures that learned potentials relaxed, put some other structures of this formula higher, and DFT didn't calculate them.", "Nearly all the compounds of Am from which the hull is built are copies of like elements' compounds, so a missing competing phase is likelier than usual.", "A partly filled 5f shell has several states in r²SCAN, and a calculation can end in one that is up to 0.1 eV per atom above the lowest, with another gap and another ranking of the magnetic orders. In our tests against measurement, r²SCAN bound trivalent americium too weakly, by about 0.8 eV for each Am atom, and tetravalent by 0.4. So it can make americium divalent where it really isn't.", "The ground state's moments on americium are the spins alone, without the orbital moments that spin–orbit coupling brings. In trivalent americium, the usual kind, the orbital moment cancels the spin, so americium may really have no moment.", "r²SCAN can give a metal moments that are too large, or that the real one lacks, and can choose the wrong order."], "caution": "The crystal's structure or ground state is in some doubt; see the notes after the results.", "values": {"filled_shells": {"Am 6d": {"electrons_per_atom": 1.1, "centre_eV": -4.85, "lower_mark_eV": -8.7, "upper_mark_eV": -2.8}, "Am 5f": {"electrons_per_atom": 6.2, "centre_eV": -0.9, "lower_mark_eV": -2.5, "upper_mark_eV": -0.4}, "S 3p": {"electrons_per_atom": 1.2, "centre_eV": -9.1, "lower_mark_eV": -9.5, "upper_mark_eV": -7.4}, "O 2p": {"electrons_per_atom": 4.8, "centre_eV": -4.95, "lower_mark_eV": -8.8, "upper_mark_eV": -3.1}}, "states_at_the_fermi_level_per_eV_per_atom": 0.12, "mean_states_per_eV_per_atom_in_ranges_from_the_fermi_level": {"−1.5 to 0 eV": 0.89, "−0.3 to 0 eV": 0.29, "0 to 0.3 eV": 0.26, "0 to 1.5 eV": 0.15}, "shares_at_the_fermi_level_percent": {"Am 5f": 84, "O 2p": 10, "Am 6d": 4, "the rest": 1}, "states_at_the_fermi_level_per_eV_per_atom_of_its_element": {"Am 6d": 0.021, "Am 5f": 0.47, "S 3p": 0.002, "O 2p": 0.019}}, "structure": {"cell": {"a": 14.134, "b": 4.199, "c": 8.172, "beta": 107.08}, "sites": [["Am", "8f", 0.1678, 0.0082, 0.0838], ["S", "4e", 0, 0.4473, 0.25], ["O", "8f", 0.001, 0.2391, 0.3976], ["O", "8f", 0.0903, 0.3557, 0.7941], ["O", "8f", 0.2467, 0.4845, 0.6234]], "relaxed_in": "r²SCAN", "starting_structure": "a guess, made by putting other elements into another crystal's structure, with its cell estimated from like compounds, by learned potentials and a fit to DFT's volumes"}, "ground_state": {"method": "r²SCAN", "program": "our DFT code", "energy_above_hull_meV_per_atom": 0, "magnetic_order": "ferromagnetic", "kind_of_order_is_decided_in_this_method": false}, "notes_on_the_results": {"notes": ["Within 1.5 eV of the Fermi level the density of states, per eV and atom and averaged over about 0.1 eV, is highest (1.70) at −0.65 eV. It stays above half of that from −0.78 to −0.33 eV. Within 1.5 eV of the Fermi level it is lowest (0.000) at the upper end of that range.", "The remaining notes are on the crystal's structure and ground state.", "The magnetic order is undecided, since the lowest states are too close to rank with confidence.", "r²SCAN puts the filled 5f levels of americium too high and the empty ones too low, which can close a gap, and then makes its magnetic order unreliable. Such salts are usually insulators, so the real crystal may well have a gap.", "Spin–orbit coupling takes the ground state's density of states at the Fermi level from 0.12 to 0.21 per eV per atom."]}, "run_times": {"this_property": ["Our DFT code, r²SCAN single point with density of states (18 atoms, 405 k-points, 2,304-point k-mesh for the density of states, spin-polarised): 6.6 min on 16 vCPUs (Intel Xeon)."]}}